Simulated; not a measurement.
{"formula": "NiGaSn", "space_group": "F-43m", "property": "Bader charges", "method": {"name": "r²SCAN, with Bader's analysis of the density", "program": "our DFT code", "known_error": "In our tests on over 100 crystals, our DFT code's and VASP's mean charges of an element differed by 0.01 e in the median, and by about 0.3 e at most, in perchlorates, where our DFT code's match a calculation with all the electrons."}, "notes": ["A Bader charge is not an oxidation state: in a salt it's usually smaller, and in an alloy it also counts how the atoms share the space.", "Our own script averages the atoms' charges, and gives any maximum of the density on a bond between two like atoms of a non-metal or metalloid to those atoms.", "Electrons between the atoms, as in an electride, count as an atom's unless the density has a maximum there.", "The values leave out spin–orbit coupling.", "The remaining notes are on the crystal's structure and ground state.", "r²SCAN puts grey tin, the reference for Sn, about 0.1 eV per atom too far below white tin, the metal (against the real difference in Mehl et al., arXiv:2010.07168). So a metal's formation energy can be about 0.1 eV too high for each Sn atom, as our fit to measured intermetallics also finds, with a wide scatter. That changes its energy above the hull only where elemental Sn is a competing phase."], "structure": {"cell": {"a": 5.909}, "sites": [["Ni", "4a", 0, 0, 0], ["Ga", "4c", 0.25, 0.25, 0.25], ["Sn", "4d", 0.75, 0.75, 0.75]], "relaxed_in": "r²SCAN", "starting_structure": "a calculated one from the Open Quantum Materials Database"}, "values": {"mean_charges_e": {"Ni": -0.62, "Ga": 0.26, "Sn": 0.36}, "mean_basin_volumes_Å3": {"Ni": 14.8, "Ga": 16.1, "Sn": 20.8}}, "ground_state": {"method": "r²SCAN", "program": "our DFT code", "energy_above_hull_meV_per_atom": 44, "magnetic_order": "none"}, "run_times": {"this_property": ["Our DFT code, r²SCAN single point with Bader charges (3 atoms, 16×16×16 k-mesh): 13 s on 4 vCPUs (AMD EPYC)."]}}